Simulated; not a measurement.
{"series": "surface segregation, as the strain changes (dopant: P; crystal: Si; face: (001)-2×1; cover: H)", "what_changes": "the strain", "about": "These values are gathered from the members' own records, and the series may have further members that aren't given here. A pair of members is compared in the methods that have both. The methods disagree on it if two put it in opposite orders, each by more than any stated margin, and it's otherwise too close to tell if one is within that margin. Signs are counted likewise. A percentage is null where the mean size is within the margin. Agreement between methods doesn't show that they're right.", "quantities": [{"quantity": "the segregation energy from a deep layer to the lowest site in the outermost layer of the atoms that it replaces, with any cover left in place, in eV", "methods_and_checks": ["Plane-wave PAW DFT on slabs in the DFT code, with no zero-point terms. The structures were relaxed with r²SCAN+rVV10, and any other method is a single point on those. This sort of step missed our check against measurements. Against 6 measured segregation enthalpies on Si(001) and Ge(001), r²SCAN+rVV10 was off by 0.29 eV on average (53% of their mean size), and too low in 4. On the same structures the error was 0.30 eV (53%) in HSE06-D3(BJ), 0.26 eV (47%) in rev-vdW-DF2, 0.28 eV (51%) in RPBE. Of 9 differences over 0.3 eV between those cases, r²SCAN+rVV10 had the right sign in 8, and was off by 0.39 eV (72%) on average. The references are all one laboratory's, from growth that may not have reached equilibrium, and no compound was checked. RPBE has no dispersion term, so can put a state that dispersion binds, as it does a large adsorbed molecule, far too high. The methods' agreement is therefore also counted without it. "], "members": [{"member": "strained by −3.0% in its plane", "note": "The program warned of one of its states in HSE06-D3(BJ).", "r²SCAN+rVV10": 0.31, "HSE06-D3(BJ)": 0.29, "rev-vdW-DF2": 0.3, "RPBE": 0.28}, {"member": "strained by −1.5% in its plane", "note": "The program warned of one of its states in HSE06-D3(BJ).", "r²SCAN+rVV10": 0.26, "HSE06-D3(BJ)": 0.24, "rev-vdW-DF2": 0.26, "RPBE": 0.24}, {"member": "none", "note": "The program warned of one of its states in HSE06-D3(BJ).", "r²SCAN+rVV10": 0.16, "HSE06-D3(BJ)": 0.05, "rev-vdW-DF2": 0.22, "RPBE": 0.25}, {"member": "strained by +1.5% in its plane", "note": "The program warned of one of its states in HSE06-D3(BJ).", "r²SCAN+rVV10": 0.03, "HSE06-D3(BJ)": 0.0, "rev-vdW-DF2": 0.06, "RPBE": 0.0}, {"member": "strained by +3.0% in its plane", "note": "The program warned of one of its states in HSE06-D3(BJ).", "r²SCAN+rVV10": 0.0, "HSE06-D3(BJ)": -0.02, "rev-vdW-DF2": 0.03, "RPBE": -0.03}], "agreement": {"margin": 0.03, "all methods but RPBE": {"on_each_member's_sign": {"agree": 3, "disagree": 0, "too_close_to_tell": 2}, "on_each_pair's_order": {"agree": 9, "disagree": 0, "too_close_to_tell": 1}}, "all methods": {"on_each_member's_sign": {"agree": 3, "disagree": 0, "too_close_to_tell": 2}, "on_each_pair's_order": {"agree": 7, "disagree": 0, "too_close_to_tell": 3}}, "HSE06-D3(BJ) against r²SCAN+rVV10": {"on_each_member's_sign": {"agree": 3, "disagree": 0, "too_close_to_tell": 2}, "on_each_pair's_order": {"agree": 9, "disagree": 0, "too_close_to_tell": 1}, "mean_difference": -0.04, "mean_absolute_difference_as_percent_of_the_mean_size": 26.3, "mean_absolute_difference_in_changes_between_members_as_percent_of_their_mean_size": 22.4}, "rev-vdW-DF2 against r²SCAN+rVV10": {"on_each_member's_sign": {"agree": 3, "disagree": 0, "too_close_to_tell": 2}, "on_each_pair's_order": {"agree": 9, "disagree": 0, "too_close_to_tell": 1}, "mean_difference": 0.022, "mean_absolute_difference_as_percent_of_the_mean_size": 17.1, "mean_absolute_difference_in_changes_between_members_as_percent_of_their_mean_size": 20.0}, "RPBE against r²SCAN+rVV10": {"on_each_member's_sign": {"agree": 3, "disagree": 0, "too_close_to_tell": 2}, "on_each_pair's_order": {"agree": 7, "disagree": 0, "too_close_to_tell": 3}, "mean_difference": -0.004, "mean_absolute_difference_as_percent_of_the_mean_size": 26.3, "mean_absolute_difference_in_changes_between_members_as_percent_of_their_mean_size": 29.4}}}, {"quantity": "the segregation energy from a deep layer to the lowest site in the second outermost layer of the atoms that it replaces, with any cover left in place, in eV", "methods_and_checks": ["Plane-wave PAW DFT on slabs in the DFT code, with no zero-point terms. The structures were relaxed with r²SCAN+rVV10, and any other method is a single point on those. This sort of step missed our check against measurements. Against 6 measured segregation enthalpies on Si(001) and Ge(001), r²SCAN+rVV10 was off by 0.29 eV on average (53% of their mean size), and too low in 4. On the same structures the error was 0.30 eV (53%) in HSE06-D3(BJ), 0.26 eV (47%) in rev-vdW-DF2, 0.28 eV (51%) in RPBE. Of 9 differences over 0.3 eV between those cases, r²SCAN+rVV10 had the right sign in 8, and was off by 0.39 eV (72%) on average. The references are all one laboratory's, from growth that may not have reached equilibrium, and no compound was checked. RPBE has no dispersion term, so can put a state that dispersion binds, as it does a large adsorbed molecule, far too high. The methods' agreement is therefore also counted without it. "], "members": [{"member": "strained by −3.0% in its plane", "note": "The program warned of one of its states in HSE06-D3(BJ).", "r²SCAN+rVV10": 0.0, "HSE06-D3(BJ)": 0.0, "rev-vdW-DF2": -0.01, "RPBE": 0.0}, {"member": "strained by −1.5% in its plane", "note": "The program warned of one of its states in HSE06-D3(BJ).", "r²SCAN+rVV10": 0.0, "HSE06-D3(BJ)": 0.0, "rev-vdW-DF2": -0.01, "RPBE": -0.01}, {"member": "none", "note": "The program warned of one of its states in HSE06-D3(BJ).", "r²SCAN+rVV10": -0.02, "HSE06-D3(BJ)": -0.06, "rev-vdW-DF2": 0.0, "RPBE": 0.01}, {"member": "strained by +1.5% in its plane", "note": "The program warned of one of its states in HSE06-D3(BJ).", "r²SCAN+rVV10": -0.1, "HSE06-D3(BJ)": -0.11, "rev-vdW-DF2": -0.09, "RPBE": -0.12}, {"member": "strained by +3.0% in its plane", "note": "The program warned of one of its states in HSE06-D3(BJ).", "r²SCAN+rVV10": -0.1, "HSE06-D3(BJ)": -0.1, "rev-vdW-DF2": -0.09, "RPBE": -0.13}], "agreement": {"margin": 0.03, "all methods but RPBE": {"on_each_member's_sign": {"agree": 2, "disagree": 0, "too_close_to_tell": 3}, "on_each_pair's_order": {"agree": 6, "disagree": 0, "too_close_to_tell": 4}}, "all methods": {"on_each_member's_sign": {"agree": 2, "disagree": 0, "too_close_to_tell": 3}, "on_each_pair's_order": {"agree": 6, "disagree": 0, "too_close_to_tell": 4}}, "HSE06-D3(BJ) against r²SCAN+rVV10": {"on_each_member's_sign": {"agree": 2, "disagree": 0, "too_close_to_tell": 3}, "on_each_pair's_order": {"agree": 6, "disagree": 0, "too_close_to_tell": 4}, "mean_difference": -0.01, "mean_absolute_difference_as_percent_of_the_mean_size": 22.7, "mean_absolute_difference_in_changes_between_members_as_percent_of_their_mean_size": 30.0}, "rev-vdW-DF2 against r²SCAN+rVV10": {"on_each_member's_sign": {"agree": 2, "disagree": 0, "too_close_to_tell": 3}, "on_each_pair's_order": {"agree": 6, "disagree": 0, "too_close_to_tell": 4}, "mean_difference": 0.004, "mean_absolute_difference_as_percent_of_the_mean_size": 27.3, "mean_absolute_difference_in_changes_between_members_as_percent_of_their_mean_size": 26.7}, "RPBE against r²SCAN+rVV10": {"on_each_member's_sign": {"agree": 2, "disagree": 0, "too_close_to_tell": 3}, "on_each_pair's_order": {"agree": 6, "disagree": 0, "too_close_to_tell": 4}, "mean_difference": -0.006, "mean_absolute_difference_as_percent_of_the_mean_size": 40.9, "mean_absolute_difference_in_changes_between_members_as_percent_of_their_mean_size": 46.7}}}, {"quantity": "the segregation energy from a deep layer to a bare top site, whose covering atom goes to the gas as half a molecule, in eV", "methods_and_checks": ["Plane-wave PAW DFT on slabs in the DFT code, with no zero-point terms. The structures were relaxed with r²SCAN+rVV10, and any other method is a single point on those. This sort of step missed our check against measurements. Against 6 measured segregation enthalpies on Si(001) and Ge(001), r²SCAN+rVV10 was off by 0.29 eV on average (53% of their mean size), and too low in 4. On the same structures the error was 0.30 eV (53%) in HSE06-D3(BJ), 0.26 eV (47%) in rev-vdW-DF2, 0.28 eV (51%) in RPBE. Of 9 differences over 0.3 eV between those cases, r²SCAN+rVV10 had the right sign in 8, and was off by 0.39 eV (72%) on average. The references are all one laboratory's, from growth that may not have reached equilibrium, and no compound was checked. RPBE has no dispersion term, so can put a state that dispersion binds, as it does a large adsorbed molecule, far too high. The methods' agreement is therefore also counted without it. "], "members": [{"member": "strained by −3.0% in its plane", "note": "The program warned of one of its states in HSE06-D3(BJ).", "r²SCAN+rVV10": -0.57, "HSE06-D3(BJ)": -0.65, "rev-vdW-DF2": -0.54, "RPBE": -0.66}, {"member": "strained by −1.5% in its plane", "note": "The program warned of one of its states in HSE06-D3(BJ).", "r²SCAN+rVV10": -0.63, "HSE06-D3(BJ)": -0.72, "rev-vdW-DF2": -0.6, "RPBE": -0.72}, {"member": "none", "note": "The program warned of one of its states in HSE06-D3(BJ).", "r²SCAN+rVV10": -0.7, "HSE06-D3(BJ)": -0.79, "rev-vdW-DF2": -0.66, "RPBE": -0.78}, {"member": "strained by +1.5% in its plane", "note": "The program warned of one of its states in HSE06-D3(BJ).", "r²SCAN+rVV10": -0.63, "HSE06-D3(BJ)": -0.6, "rev-vdW-DF2": -0.65, "RPBE": -0.88}, {"member": "strained by +3.0% in its plane", "note": "The program warned of one of its states in HSE06-D3(BJ).", "r²SCAN+rVV10": -0.45, "HSE06-D3(BJ)": -0.43, "rev-vdW-DF2": -0.49, "RPBE": -0.73}], "agreement": {"margin": 0.03, "all methods but RPBE": {"on_each_member's_sign": {"agree": 5, "disagree": 0}, "on_each_pair's_order": {"agree": 7, "disagree": 2, "too_close_to_tell": 1}}, "all methods": {"on_each_member's_sign": {"agree": 5, "disagree": 0}, "on_each_pair's_order": {"agree": 5, "disagree": 4, "too_close_to_tell": 1}}, "HSE06-D3(BJ) against r²SCAN+rVV10": {"on_each_member's_sign": {"agree": 5, "disagree": 0}, "on_each_pair's_order": {"agree": 8, "disagree": 1, "too_close_to_tell": 1}, "mean_difference": -0.042, "mean_absolute_difference_as_percent_of_the_mean_size": 10.4, "mean_absolute_difference_in_changes_between_members_as_percent_of_their_mean_size": 62.5}, "rev-vdW-DF2 against r²SCAN+rVV10": {"on_each_member's_sign": {"agree": 5, "disagree": 0}, "on_each_pair's_order": {"agree": 8, "disagree": 0, "too_close_to_tell": 2}, "mean_difference": 0.008, "mean_absolute_difference_as_percent_of_the_mean_size": 5.4, "mean_absolute_difference_in_changes_between_members_as_percent_of_their_mean_size": 37.5}, "RPBE against r²SCAN+rVV10": {"on_each_member's_sign": {"agree": 5, "disagree": 0}, "on_each_pair's_order": {"agree": 6, "disagree": 2, "too_close_to_tell": 2}, "mean_difference": -0.158, "mean_absolute_difference_as_percent_of_the_mean_size": 26.5, "mean_absolute_difference_in_changes_between_members_as_percent_of_their_mean_size": 100.0}}}]}